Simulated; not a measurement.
{"formula": "CuAlTe2", "space_group": "I-42d", "property": "shifts of the vibrations at Γ with pressure", "method": {"name": "harmonic modes at Γ, from force constants by displacements in r²SCAN+rVV10, in cells with 2% less and more volume, with the shape and atoms relaxed", "program": "The DFT code, with our own scripts for the modes and their slopes", "known_error": "In our tests on 14 insulators without moments, half of 62 measured slopes, all under 10 cm⁻¹ per GPa, were met within 0.4, and nine in ten within 1.1."}, "notes": ["A Grüneisen parameter is −d ln ν/d ln V, and a slope is that times the frequency over the bulk modulus, both at zero pressure and 0 K.", "In our tests, two codes' Grüneisen parameters differed by up to 0.15 for lines above 170 cm⁻¹, and mostly by up to 0.4 for those from 90 to 150, and none under 90 was compared. For a line near 90 cm⁻¹ that pressure softens fast, they were −5.9 and −4.4.", "Polar modes are taken at their transverse frequencies.", "The values leave out spin–orbit coupling.", "The remaining notes are on the crystal's structure and ground state.", "r²SCAN+rVV10 puts Cu's and Ag's filled d levels too high, so such a compound's gap is typically 0.6 to 1.1 eV too narrow, and can close.", "With spin–orbit coupling a gap in r²SCAN+rVV10 is usually too narrow, so it needn't be nearer the real one than the gap without."], "values": {"highest_mode_slope_cm-1_per_GPa": 6.5, "highest_mode_gruneisen_parameter": 1.18, "least_gruneisen_parameter_of_modes_from_50_cm-1": -1.2, "modes": [{"frequency_cm-1": 60, "symmetry": "E", "allowed_in": "Raman and infrared", "gruneisen_parameter": -1.2, "slope_cm-1_per_GPa": -1.2, "kinetic_energy_and_motion": "Te 59%, Cu 38%"}, {"frequency_cm-1": 85, "symmetry": "E", "allowed_in": "Raman and infrared", "gruneisen_parameter": -0.6, "slope_cm-1_per_GPa": -0.8, "kinetic_energy_and_motion": "Te 76%"}, {"frequency_cm-1": 137, "symmetry": "A1", "allowed_in": "Raman", "gruneisen_parameter": 1.5, "slope_cm-1_per_GPa": 3.5, "kinetic_energy_and_motion": "Te 100%"}, {"frequency_cm-1": 150, "symmetry": "E", "allowed_in": "Raman and infrared", "gruneisen_parameter": 2.5, "slope_cm-1_per_GPa": 6.4, "kinetic_energy_and_motion": "Cu 77%, Te 22%; stretches Cu–Te"}, {"frequency_cm-1": 170, "symmetry": "E", "allowed_in": "Raman and infrared", "gruneisen_parameter": 2.65, "slope_cm-1_per_GPa": 7.7, "kinetic_energy_and_motion": "Cu 55%, Te 45%; stretches Cu–Te"}, {"frequency_cm-1": 174, "symmetry": "B2", "allowed_in": "Raman and infrared", "gruneisen_parameter": 2.48, "slope_cm-1_per_GPa": 7.3, "kinetic_energy_and_motion": "Cu 54%, Te 46%; stretches Cu–Te"}, {"frequency_cm-1": 290, "symmetry": "B2", "allowed_in": "Raman and infrared", "gruneisen_parameter": 1.47, "slope_cm-1_per_GPa": 7.2, "kinetic_energy_and_motion": "Al 81%, Te 19%; stretches Al–Te"}, {"frequency_cm-1": 297, "symmetry": "E", "allowed_in": "Raman and infrared", "gruneisen_parameter": 1.56, "slope_cm-1_per_GPa": 7.8, "kinetic_energy_and_motion": "Al 85%; stretches Al–Te"}, {"frequency_cm-1": 318, "symmetry": "E", "allowed_in": "Raman and infrared", "gruneisen_parameter": 1.17, "slope_cm-1_per_GPa": 6.3, "kinetic_energy_and_motion": "Al 90%; stretches Al–Te"}, {"frequency_cm-1": 323, "symmetry": "B1", "allowed_in": "Raman", "gruneisen_parameter": 1.18, "slope_cm-1_per_GPa": 6.5, "kinetic_energy_and_motion": "Al 93%; stretches Al–Te"}], "other_modes_as_cm-1_and_gruneisen_parameter": [[81, -0.2], [86, 0.0], [137, 1.6], [151, 1.3], [164, 2.3]], "bulk_modulus_GPa": 59, "percent_change_of_axes_for_1_percent_of_volume": {"a": 0.34, "c": 0.32}}, "structure": {"cell": {"a": 6.015, "c": 11.953}, "sites": [["Cu", "4a", 0, 0, 0], ["Al", "4b", 0, 0, 0.5], ["Te", "8d", 0.2408, 0.25, 0.125]], "relaxed_in": "r²SCAN+rVV10", "starting_structure": "a calculated one from the Materials Project"}, "ground_state": {"method": "r²SCAN+rVV10", "program": "dft", "energy_above_hull_meV_per_atom": 0, "magnetic_order": "none"}, "notes_on_the_results": {"notes": ["A separate calculation of its harmonic spectrum, by frozen waves, found no imaginary mode at its own wavevectors."]}, "run_times": {"this_property": ["r²SCAN+rVV10 relaxation in a fixed cell, 5 runs (8 atoms, 200 k-points): from 11 s (1 step) to 30 s (3 steps) on 16 vCPUs, summing to 1.7 min.", "r²SCAN+rVV10 finite-difference Γ-point phonons with their ground state, 3 runs (8 atoms, 75 k-points): 2.8 to 4.0 min each on 16 vCPUs, summing to 9.7 min.", "Together these used 3.1 vCPU-hours."]}}